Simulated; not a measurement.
{"formula": "MnFe2F6", "space_group": "P4_2/mnm", "property": "magnetic ground state among collinear orders", "method": {"name": "r²SCAN+U (U = 1.7 eV on Mn and 2.5 eV on Fe)", "program": "dft", "known_error": "On oxides and halides with a U in our tests, it told rightly whether a magnet has a net moment or is an antiferromagnet in 158 of 184, missed measured ordered moments by 0.3 μB on average, and gave an order to 10 of 11 that really have none. Its competing phases and elements may have used one too. Put on one zero, their energies agreed within 0.13 meV per atom in nine of ten, but about one magnetic run in fifty ended in another state."}, "notes": ["The moments are spins alone, and a site's is that within a sphere whose radius is about 0.4 of its atom's shortest bond.", "In our tests on five chlorides and bromides, the gap in r²SCAN with a U was up to 1.5 eV too narrow. We have tested no fluoride, whose gap may be several eV too narrow."], "caution": "Some of these results are doubtful; see the notes after them.", "structure": {"cell": {"a": 4.768, "c": 9.95}, "sites": [["Mn", "2a", 0, 0, 0], ["Fe", "4e", 0, 0, 0.3334], ["F", "4f", 0.3071, 0.3071, 0], ["F", "8j", 0.2986, 0.2986, 0.3322]], "relaxed_in": "r²SCAN+U (U = 1.7 eV on Mn and 2.5 eV on Fe)", "starting_structure": "a calculated one from the Alexandria database"}, "values": {"magnetic_order": "antiferromagnetic", "kind_of_order_is_decided_in_this_method": true, "net_moment_μB_per_formula_unit": 0.0, "site_moments_μB": {"Mn": [4.22, -4.22], "Fe": [3.46, -3.46]}, "list_of_orders": [{"order": "the ground state's order (spins opposed in none of the Fe–Fe pairs at 3.32 Å, none of the Fe–Mn pairs at 3.32 Å and all at 3.76 Å)", "energy_meV_per_magnetic_atom": -21}, {"order": "spins opposed in half of the Fe–Fe pairs at 3.32 Å, 1/4 of the Fe–Mn pairs at 3.32 Å and 3/4 at 3.76 Å", "energy_meV_per_magnetic_atom": -13.6}, {"order": "Fe opposed to Mn (spins opposed in none of the Fe–Fe pairs at 3.32 Å, all of the Fe–Mn pairs at 3.32 Å and all at 3.76 Å)", "energy_meV_per_magnetic_atom": -13.4}, {"order": "spins opposed in all of the Fe–Fe pairs at 3.32 Å, half of the Fe–Mn pairs at 3.32 Å and half at 3.76 Å", "energy_meV_per_magnetic_atom": -13.0}, {"order": "parallel spins", "energy_meV_per_magnetic_atom": 0}]}, "ground_state": {"method": "r²SCAN+U", "program": "dft", "energy_above_hull_meV_per_atom": 2}, "notes_on_the_results": {"notes": ["By their coarse meshes of k-points, the list's energies can be several meV off.", "Spins are parallel out to 3.32 Å, and opposed in all of the Fe–Mn pairs at 3.76 Å and in all of the Fe–Fe pairs at 3.76 Å. The spins form alternating (100) layers, 2.4 Å apart.", "This is the lowest state found from 22 collinear starts. The list's distances and energies, per Mn or Fe atom, are from rougher runs with fewer k-points, on the structure relaxed from parallel spins. With the full k-points, and relaxed only where that promised a gain, this state lies 21 meV per Mn or Fe atom below parallel spins. Relaxing this order promised next to no gain, so its structure is the one to which the parallel start relaxed. The list leaves out further states, from −13.1 up.", "The electrons with a U may settle in several states, and this is the lowest that a search found in this cell."]}}